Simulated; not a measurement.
{"formula": "Hf6IrBi2", "space_group": "P-62m", "property": "electric field gradients and quadrupole couplings", "method": {"name": "r²SCAN", "program": "dft", "known_error": "These runs use's own PAW data, which differ from the ground state's."}, "notes": ["Spin–orbit coupling is left out, which can move the gradients at and beside Hf, Ir and Bi. In our tests it moved some heavy elements' by next to nothing, and Bi's in Bi₂Se₃ by over half."], "caution": "Some of these results are doubtful; see the notes after them.", "values": {"sites": {"Hf1": {"Vzz_1e21_V_per_m2": 17.6, "asymmetry": 0.82, "isotope": "177Hf", "quadrupole_coupling_size_MHz": 1438, "highest_NQR_line_MHz": 286}, "Hf2": {"Vzz_1e21_V_per_m2": -14.9, "asymmetry": 0.62, "isotope": "177Hf", "quadrupole_coupling_size_MHz": 1212, "highest_NQR_line_MHz": 249}, "Ir": {"Vzz_1e21_V_per_m2": 36.8, "asymmetry": 0.0, "isotope": "191Ir", "quadrupole_coupling_size_MHz": 727, "highest_NQR_line_MHz": 363}, "Bi": {"Vzz_1e21_V_per_m2": -5.14, "asymmetry": 0.0, "Vzz_axis": "along c", "isotope": "209Bi", "quadrupole_coupling_size_MHz": 52.5, "highest_NQR_line_MHz": 8.74}}}, "structure": {"cell": {"a": 7.893, "c": 3.648}, "sites": [["Hf", "3f", 0.3936, 0, 0], ["Hf", "3g", 0.7546, 0, 0.5], ["Ir", "1a", 0, 0, 0], ["Bi", "2d", "1/3", "2/3", 0.5]], "relaxed_in": "r²SCAN", "starting_structure": "a calculated one from the Open Quantum Materials Database"}, "ground_state": {"method": "r²SCAN", "program": "dft", "energy_above_hull_meV_per_atom": 0, "magnetic_order": "none"}, "notes_on_the_results": {"notes": ["The gradients are for atoms at rest. Vzz is the tensor's principal value of largest size. A coupling is the size of eQVzz/h, for the isotope's tabulated quadrupole moment Q (Stone, IAEA, INDC(NDS)-0833, 2021, and for Bi arXiv:2503.19488). A site's number counts its element's sites in the structure's order.", "By Löwdin's projections in the DFT code, Bi's p orbital along the axis of Vzz holds 1.21 electrons, and the two across it 1.23 each on average. These counts move charge from anions to cations, so they compare only between sites with like neighbours, and to about 0.03 electron. In our tests an imbalance of under 0.2 electron followed the gradient poorly.", "The gradient at Ir is less sure than the known error says.", "At Hf1, Hf2 and Ir, a coarser mesh of k-points may change the gradient by up to a quarter, or by 0.04 × 10²¹ V/m² where it is small.", "Where the asymmetry is near 1, Vzz's sign and axis say little."]}, "run_times": {"this_property": ["r²SCAN single point with electric field gradients (9 atoms, 2,662 k-points): 3.1 min on 4 vCPUs (Intel Xeon).", "r²SCAN single point with electric field gradients on a coarser k-mesh as a check (9 atoms, 1,088 k-points): 58 s on 4 vCPUs (Intel Xeon).", "r²SCAN single point (9 atoms, 686 k-points): 57 s on 4 vCPUs (AMD EPYC).", "Together these used 20 vCPU-minutes."]}}